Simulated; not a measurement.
{"formula": "BaPt2Sb2", "space_group": "P4/nmm", "property": "relaxed structure and formation energy", "method": {"name": "r²SCAN", "program": "our DFT code", "known_error": "On compounds other than oxides and halides in our tests, it missed measured formation enthalpies by 0.06 eV per atom and volumes by 1.6% on average. Its competing phases and elements may have used any of our builds. Put on one zero, their energies agreed within 0.13 meV per atom in nine of ten, but about one magnetic run in fifty ended in another state."}, "notes": ["A learned potential took the relaxation's first steps, and DFT finished it. No distortion of lower symmetry was looked for, except any that an order of spins or orbitals brings, so the crystal may be unstable against one.", "The values with spin–orbit coupling rest on a further run, with no atom moved. All the others leave it out. In our tests on six compounds, our DFT code and VASP differed by 0.01 eV per atom on average in the coupling's effect on the formation energy.", "The hull is built from a list of measured and predicted phases of these elements, in the same method. Most of those were relaxed by a learned potential and then loosely by DFT, which in a few left the potential's cell as it was.", "In our tests the cohesive energies of 22 transition metals missed by 0.4 eV per atom on average, and a compound carries its elements' errors in proportion.", "The states at the Fermi level are averaged over about 0.1 eV.", "A label such as Pt1 counts that element's sites, in the structure's order.", "The formation energy is relative to bcc Ba, fcc Pt and rhombohedral Sb."], "caution": "Some of these results are doubtful; see the notes after them.", "values": {"formation_energy_eV_per_atom": -0.889, "energy_above_hull_meV_per_atom": 8, "cohesive_energy_eV_per_atom": 4.59, "band_gap_eV": 0.0, "states_at_fermi_level_per_eV_per_atom": 0.55, "unenhanced_sommerfeld_coefficient_mJ_per_K2_per_mol_of_atoms": 1.3, "density_g_per_cm3": 10.52, "volume_Å3_per_atom": 24.34, "magnetic_order": "none", "formation_energy_with_spin_orbit_eV_per_atom": -0.86, "band_gap_with_spin_orbit_eV": 0.0, "states_at_fermi_level_with_spin_orbit_per_eV_per_atom": 0.55, "dimensions_of_bonding": 3, "is_polar": false, "nearest_neighbours_Å": {"Pt–Sb": 2.71, "Ba–Pt": 3.53}, "neighbours": {"Ba": "8 Pt (4 at 3.53 and 4 at 3.69 Å) and 8 Sb (4 at 3.61 and 4 at 3.63 Å) [1 more Sb at 3.89 Å]", "Pt1": "4 Sb at 2.73 Å, 4 Pt at 3.39 Å and 4 Ba at 3.53 Å", "Pt2": "5 Sb (4 at 2.71 and 1 at 2.73 Å) and 4 Ba at 3.69 Å", "Sb1": "4 Pt at 2.71 Å, 4 Sb at 3.39 Å and 4 Ba at 3.61 Å", "Sb2": "5 Pt at 2.73 Å and 4 Ba at 3.63 Å [1 more Ba at 3.89 Å]"}, "lowest_mixture_of_other_formulas": [{"formula": "BaPt4Sb6", "space_group": "C2/c", "share_of_atoms": 0.478, "formation_energy_eV_per_atom": -0.727, "structure_is_by_analogy": true}, {"formula": "BaPtSb", "space_group": "P-6m2", "share_of_atoms": 0.417, "formation_energy_eV_per_atom": -1.094, "structure_is_from": "the Materials Project"}, {"formula": "BaPt5", "space_group": "P6/mmm", "share_of_atoms": 0.104, "formation_energy_eV_per_atom": -0.566, "structure_is_from": "the Materials Project"}], "energy_above_that_mixture_meV_per_atom": -26}, "measured": ["Measured on BaPt2Sb2 (monoclinic variant of CaBe2Ge2 type, C2/m): Sommerfeld coefficient 1.72 mJ/(K²·mol of atoms) (polycrystal).", "Measured: band gap 0 eV (CaBe2Ge2 type, a metal, no gap)."], "structure": {"origin_choice": 2, "cell": {"a": 4.797, "c": 10.578}, "sites": [["Ba", "2c", 0.25, 0.25, 0.2446], ["Pt", "2a", 0.75, 0.25, 0], ["Pt", "2c", 0.25, 0.25, 0.6188], ["Sb", "2b", 0.75, 0.25, 0.5], ["Sb", "2c", 0.25, 0.25, 0.8772]], "relaxed_in": "r²SCAN", "before_relaxation": {"source": "a guess, made by putting other elements into another crystal's structure, and relaxing or resizing it with learned potentials", "space_group": "P4/nmm", "origin_choice": 2, "cell": {"a": 4.803, "c": 10.539}, "sites": [["Ba", "2c", 0.25, 0.25, 0.2454], ["Pt", "2a", 0.75, 0.25, 0], ["Pt", "2c", 0.25, 0.25, 0.6175], ["Sb", "2b", 0.75, 0.25, 0.5], ["Sb", "2c", 0.25, 0.25, 0.8761]]}}, "notes_on_the_results": {"notes": ["The crystal lies 8 meV per atom above another structure of this formula, one from our own calculations in space group C2/m. That structure has a formation energy of −0.897 eV per atom and 24.3 Å³ per atom, and is listed with 10 atoms in its primitive cell. On its own mesh of k-points, that structure's gap is zero in r²SCAN.", "The relaxed crystal is itself among the listed phases, one built by analogy with a form of BaPd₂Sb₂.", "No lower state came from starting with parallel or opposed spins."]}, "run_times": {"relaxation_and_ground_state": ["The learned potential PET-MAD, first guess at the structure, which DFT may not use (10 atoms): 14 s on 4 vCPUs (AMD EPYC).", "Our DFT code, r²SCAN single point, 9 runs: from 10 s (10 atoms, 128 k-points, light settings) to 30 s (10 atoms, 128 k-points, spin-polarised, light settings) on 4 vCPUs (AMD EPYC), summing to 2.7 min.", "Our DFT code, r²SCAN single point, 2 runs (20 atoms, 64 k-points, spin-polarised, light settings): 18 to 22 s each on 16 vCPUs (AMD EPYC).", "Our DFT code, r²SCAN relaxation (10 atoms, 192 k-points, 4 steps): 11 s on 16 vCPUs (AMD EPYC).", "Our DFT code, r²SCAN single point with band energies (10 atoms, 192 k-points, bands at 121 k-points): 14 s on 16 vCPUs (AMD EPYC).", "Our DFT code, r²SCAN single point with density of states (10 atoms, 72 k-points, 576-point k-mesh for the density of states): 22 s on 4 vCPUs (AMD EPYC).", "Our DFT code, r²SCAN+SOC single point with density of states (10 atoms, 72 k-points, 576-point k-mesh for the density of states): 25 s on 16 vCPUs (AMD EPYC).", "Together these used 37 vCPU-minutes."]}}